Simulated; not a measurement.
{"material": "amorphous Si₇₀Y₁₆B₁₄ oxide", "nominal_atomic_percent": {"B": 4.91, "O": 64.91, "Si": 24.56, "Y": 5.61}, "how_its_cells_were_made": "The learned potential PET-MAD-S 1.6 cooled 6 melts of about 98 atoms (starting temperature 4200 to 4500 K) at 110 to 120 K/ps, with its pressure corrected to DFT's, to 45% of their starting temperature, and then to 300 K in a few ps. VASP, in r²SCAN+rVV10 without spin, then relaxed each glass's atoms and volume at 0 K. Springs kept the hot anions from pairing. So fast a quench leaves more disorder than a real glass has, and the composition may really crystallise or unmix.", "cell": "Number 5 of 6. One cell's values scatter about the glass's.", "atoms_in_the_cell": {"B": 5, "O": 66, "Si": 24, "Y": 7}, "structure": {"method": "A learned potential's quench, last relaxed in r²SCAN+rVV10 by our DFT code.", "cubic_cell_side_angstrom": 11.361, "positions_angstrom": {"B": [[7.83, 3.58, 8.52], [8.99, 4.22, 0.22], [10.23, 0.95, 3.35], [7.07, 8.64, 8.15], [2.13, 10.92, 2.7]], "O": [[3.3, 8.95, 6.63], [10.92, 1.18, 2.2], [7.15, 11.27, 4.37], [6.39, 4.22, 2.34], [6.09, 11.36, 1.02], [5.33, 9.88, 5.29], [4.39, 9.5, 0.45], [7.56, 7.37, 8.5], [10.82, 4.92, 8.39], [4.89, 2.01, 6.76], [10.21, 9.15, 4.0], [11.31, 0.19, 10.52], [3.54, 5.25, 6.07], [9.45, 6.72, 4.28], [5.78, 4.87, 4.82], [7.68, 8.7, 4.57], [7.01, 8.95, 0.39], [6.88, 0.56, 7.76], [9.17, 2.95, 0.57], [0.86, 2.39, 0.25], [10.05, 5.03, 11.16], [3.82, 2.8, 4.03], [8.09, 0.28, 10.1], [7.74, 4.84, 0.18], [9.49, 0.29, 7.79], [1.83, 0.35, 1.56], [9.13, 10.43, 1.3], [6.62, 2.37, 4.19], [10.89, 2.5, 6.85], [1.57, 7.05, 5.97], [1.0, 10.13, 3.04], [0.49, 6.85, 10.0], [3.34, 4.86, 2.32], [8.02, 4.95, 8.71], [3.25, 10.99, 3.36], [8.64, 8.0, 2.19], [2.53, 0.77, 10.12], [6.57, 3.16, 8.41], [3.01, 8.02, 9.99], [1.52, 2.87, 2.78], [10.73, 0.26, 4.44], [5.92, 9.43, 2.75], [8.54, 1.79, 5.87], [9.62, 8.4, 11.13], [10.28, 4.77, 5.8], [4.81, 1.44, 9.22], [2.34, 6.13, 8.29], [5.07, 7.32, 5.51], [3.69, 7.06, 1.0], [2.5, 5.01, 11.14], [0.83, 9.6, 5.68], [6.34, 2.55, 0.27], [1.32, 4.34, 6.65], [5.72, 5.66, 7.39], [8.04, 6.03, 6.31], [8.93, 1.4, 3.3], [1.2, 8.52, 8.1], [5.82, 8.76, 7.61], [1.78, 8.98, 0.69], [0.97, 2.49, 9.13], [3.63, 2.47, 1.36], [5.09, 4.97, 0.24], [7.95, 9.62, 8.38], [2.57, 0.63, 6.35], [8.23, 4.39, 4.22], [8.9, 2.78, 8.34]], "Si": [[5.83, 9.78, 1.16], [7.83, 1.36, 4.51], [7.25, 5.97, 7.7], [1.71, 8.58, 6.56], [11.11, 4.12, 7.03], [9.01, 5.45, 5.14], [3.16, 3.27, 2.67], [9.5, 1.78, 7.19], [1.04, 1.34, 10.29], [5.03, 5.74, 5.91], [1.01, 1.78, 1.74], [5.83, 1.76, 8.03], [6.36, 4.1, 0.71], [6.54, 9.79, 4.19], [0.06, 10.12, 4.37], [8.11, 11.23, 8.59], [6.7, 3.98, 3.87], [3.18, 8.38, 0.23], [8.57, 8.96, 0.87], [1.76, 7.4, 9.18], [2.16, 5.72, 6.73], [3.63, 5.44, 0.82], [8.98, 8.15, 3.75], [4.85, 8.7, 6.31]], "Y": [[8.1, 1.1, 0.67], [4.46, 1.15, 0.01], [9.69, 6.63, 9.79], [2.87, 1.74, 7.99], [4.08, 0.92, 4.96], [11.35, 10.07, 0.64], [0.69, 4.42, 10.31]]}}, "density": {"method": "The volume that VASP's r²SCAN+rVV10 gave after the learned potential's quench.", "known_error": "It was 4% from the measured density (root mean square) in 45 oxide glasses and dense films.", "g_per_cm3": 2.72}, "thermal_conductivity": {"method": "Calculated by the harmonic theory of Allen and Feldman, in r²SCAN+rVV10 without spin, by our plane-wave PAW DFT code. That relaxed the cell's atoms again at its volume, to 0.003 eV/Å, and found its force constants by perturbation theory, at 500 eV and Γ. They were interpolated to 4×4×4 wavevectors, with the long-ranged forces of the Born charges. A mode's diffusivity sums its couplings to the others by the heat flux, and we gave that sum's delta function a Gaussian's standard deviation of 1.4 meV, which is four spacings of the lower half of the modes. The modes have Bose–Einstein statistics, and the structure is frozen at every temperature. Anharmonicity, the long free paths of sound waves, any electrons' heat and a film's interfaces are left out.", "known_error": "It usually reads low, and it failed its check on films. For about 55 bulk oxide glasses at room temperature, it gave a median 0.8 of the measured value, and 0.65 to 1.1 for eight in ten. About a quarter of those were measured as diffusivities, which we multiplied by our own heat capacities. For 19 oxide and nitride films the median was 0.8 too, but that range was 0.5 to 1.6, and it predicted the changes between one laboratory's films no better than assuming none. In–Zn and In–Ga–Zn oxides read 0.45 to 0.75, and no oxide of Hf or Zr could be checked. Other temperatures are nearly unchecked, and the cold values can be much lower still, as Si₃N₄'s was at 100 K.", "at_300_k_w_per_m_k": 0.739, "along_x_y_and_z_at_300_k_w_per_m_k": [0.806, 0.795, 0.615], "by_temperature_w_per_m_k": {"100 K": 0.402, "150 K": 0.533, "200 K": 0.624, "250 K": 0.689, "300 K": 0.739, "400 K": 0.807, "500 K": 0.851, "600 K": 0.88}}, "dielectric_response": {"method": "Perturbation theory in r²SCAN+rVV10 by our DFT code, on a shifted 2×2×2 mesh, with the ions' part from the harmonic modes at Γ. One soft mode can dominate that part in a cell.", "known_error": "These weren't themselves checked against measurements. In 356 oxide cells both constants were a median 2% above those of a method in VASP, whose static constant erred by about 25% against measured oxides. That one was 1.6 to 1.8 times too high for five of nine films with much La or Zr, and only 0.4 to 0.6 of the four highest measured constants, those of Nb₂O₅, SrTa₂O₆, LaLuO₃ and a bismuth borate.", "electronic_dielectric_constant": 2.43, "static_dielectric_constant": 5.98, "mean_born_charges_e": {"B": 2.21, "O": -1.72, "Si": 3.25, "Y": 3.45}}, "run_times": ["r²SCAN+rVV10 relaxation, perturbation theory with a field and Allen–Feldman sums in our DFT code (102 atoms): 476 s on 16 vCPUs (AMD EPYC)."]}